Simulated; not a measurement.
{"property": "formation energy and charge levels of a defect in a 2D semiconductor or insulator", "host": "monolayer MoSSe (Janus 2H)", "formula": "MoSSe", "defect": "Cr on a site of Mo", "symbol": "Cr_Mo", "series": ["Atoms on a site of Mo, in monolayer MoSSe, with what is put in changing", "Monolayers with Cr on the site of a cation, with the host changing"], "method": "Plane-wave PAW DFT in our DFT code, on a free-standing monolayer that repeats only in its plane, with no symmetry and no vibrations. r²SCAN+rVV10 made 73 rough relaxations in a cell of 48 sites at one k-point, from different sites, remade bonds, random moves and net spins, and from the lowest neutral shapes among 120 relaxations in the learned potential PET-MAD and in another. r²SCAN+rVV10 relaxed the lowest few at each charge in the main cell of 108 sites at Γ, and HSE06, which has no dispersion here, relaxed the lowest few of those, and each charge's shape at the next. r²SCAN+rVV10 also tried HSE06's lowest. rev-vdW-DF2 relaxed only r²SCAN+rVV10's lowest, or failing that HSE06's. Each of these three functionals has its own lattice, which is held. Forces were brought under 0.025 eV/Å. The charges from −2 to +2 were tried. The screened hybrid is a single point on HSE06's structure. It is r²SCAN with a share of exact exchange that follows the sheet's calculated screening, from 6% at short range to 100% at long range. Spin–orbit coupling is only in the values that name it, which are single points with any moment along the normal. Each listed charge's lowest state in the main cell was tested by our DFT code's search for lower electronic states. A charged cell is corrected to a lone defect by our own form of the dielectric-slab correction (after Komsa and others, Phys. Rev. X 4, 031044), with r²SCAN+rVV10's static polarisabilities and the far atoms' potentials. The large cell has 243 sites.", "lab_check_and_known_error": "This kind missed its lab check for levels, sites and ionisation energies, and passed it for the type of doping. The levels were measured by tunnelling in Mo and W dichalcogenides on substrates, while these sheets are free, and are themselves uncertain by 0.1 to 0.35 eV. With spin–orbit shifts added, HSE06's one-electron levels missed 21 measured depths by 0.30 eV on average (14% of the gap, against a mark of 10%), mostly by being shallower, and ordered 87% of clearly different pairs rightly. Its charge transition levels missed 12 by 0.29 eV (15%), the screened hybrid's by 0.27 (14%), and both ordered only 55% rightly. HSE06 had the measured type of doping in 24 of 26 cases, and the site, shape or spin in 10 of 14, some of them measured on thicker crystals, and two hosts' ionisation energies missed by 3% on average. Before doubtful measurements were set aside those were 25 of 29, 10 of 15 and, for three hosts, 6%. No formation energy was checked against a measurement. In r²SCAN+rVV10, and mostly in Mo and W dichalcogenides, a cell about twice as large moved formation energies and levels by 0.02 eV on average (under 1% of the mean energy or gap), though a shallow carrier's can move by 0.2. In that functional VASP repeated 49 formation energies to 0.02 eV on average (0.7% of their mean size), and 99 levels to under 0.01 eV (0.3% of the gap). In 59 cases from across this kind, a search with three times the starts found an HSE06 state that was over 0.1 eV lower (4% of a typical gap) at 10 of 195 charges, by up to 0.85 eV, though at none in a Mo or W dichalcogenide.", "definitions": "A defect counts as named while its guests stay near their sites and no other atom leaves its own by most of a bond. Other defects of the same atoms, such as swaps, weren't searched in full. Charge transition levels are thermodynamic, between the lowest shapes and spins found at each charge, and include the weakly screened energy of charging a sheet in vacuum. Of the band gaps, only the screened hybrid's and G₀W₀'s have that energy too, so a level just beyond another method's edge (a negative depth) can be inside a free sheet's gap. The screened hybrid's depths can be a few tenths of an eV too large, as its gap is mostly wider than G₀W₀'s and lacks spin–orbit coupling. A substrate or a dielectric would narrow the gap, and make donors and acceptors shallower. A carrier spreads over the cell if its mean weight on the outer half of the atoms is over 60% of that on all. A charge that is only such a carrier isn't counted, and a method that doesn't hold a charge has no value for its levels. A defect that is positive at mid-gap acts as a donor, and one that is negative as an acceptor, while a neutral one may still be a deep trap. There two charges are given where a level lies within 0.1 eV, and a neutral defect's spread carrier counts as given up. The screening length is 2π times the in-plane polarisability. One-electron levels are Kohn–Sham eigenvalues above that method's valence band, aligned by the far atoms with no charge correction. They're among the ten bands on either side of the last filled one, less those that spread over the cell. Without spin or spin–orbit coupling each holds two electrons. HSE06's solid reservoirs have r²SCAN+rVV10's cells, which are scaled to its own minimum unless they hold layers, chains or molecules. In a limit that is rich in one of the host's elements, the monolayer sets the other's, and no further compound is considered. A method in which the monolayer is unstable against its elements has no such limits. Heights count from the bent sheet, and nearest atoms are in Å from the defect's middle, with z along the normal. Moments are Hirshfeld's. A small v is a vacancy.", "notes": ["The functionals differ over magnetic metals, and HSE06 suits them least, so formation energies from metallic Cr are less sure, though the levels don't rest on that. In HSE06, r²SCAN+rVV10 and rev-vdW-DF2 that metal has 3.2, 2.4 and 0.7 μB, and a cohesion of 2.8, 3.7 and 4.3 eV an atom.", "Cr_Mo(+1) has opposed moments in HSE06, which favours them, so it may be a broken-symmetry stand-in for the true spin state. Its largest moment is 2.3 μB there, and 1.5 in r²SCAN+rVV10.", "Cr_Mo(0) has opposed moments in HSE06, which favours them, so it may be a broken-symmetry stand-in for the true spin state. Its largest moment is 2.2 μB there, and 1.3 in r²SCAN+rVV10.", "Cr_Mo(0) ended with other moments in rev-vdW-DF2 than it started with.", "Cr_Mo(-1) has opposed moments in HSE06, which favours them, so it may be a broken-symmetry stand-in for the true spin state. Its largest moment is 2.2 μB there, and 1.7 in r²SCAN+rVV10.", "Cr_Mo(-1) ended with other moments in rev-vdW-DF2 than it started with.", "At the charge +2, HSE06 didn't hold a further hole at the defect.", "In HSE06 the level to the charge -2 lies well inside the conduction band, and isn't listed."], "host_values": {"vacuum": "Energies count from the mean of the two faces' vacuum levels. In HSE06 that of the S face, at positive z, lies 0.78 eV above the Se face's.", "lattice_constants_Å": {"HSE06": [3.215], "r²SCAN+rVV10": [3.237], "rev-vdW-DF2": [3.236]}, "bonds_in_HSE06_Å": {"Mo–S": [2.4], "Mo–Se": [2.5]}, "band_gap_eV": {"HSE06": 2.1, "screened hybrid": 2.59, "r²SCAN+rVV10": 1.67, "rev-vdW-DF2": 1.61, "r²SCAN+rVV10 with spin–orbit coupling": 1.6, "G₀W₀ from r²SCAN, on HSE06's structure": 2.33}, "valence_band_from_the_vacuum_eV": {"HSE06": -6.07, "screened hybrid": -6.33, "r²SCAN+rVV10": -5.88, "rev-vdW-DF2": -5.86, "r²SCAN+rVV10 with spin–orbit coupling": -5.82}, "static_screening_length_in_r²SCAN+rVV10_Å": 46.3, "formation_energy_eV_per_formula_unit": {"HSE06": -2.58, "r²SCAN+rVV10": -2.38, "rev-vdW-DF2": -2.23}}, "formation_energy_when_neutral_eV": {"from bcc Cr and bcc Mo": {"HSE06": 1.66, "r²SCAN+rVV10": 1.07, "rev-vdW-DF2": 0.75, "r²SCAN+rVV10 in the large cell": 1.08}}, "charge_with_the_Fermi_level_at_mid_gap": {"HSE06": "0", "screened hybrid": "0", "r²SCAN+rVV10": "0", "rev-vdW-DF2": "0"}, "charges_stable_within_the_gap": {"HSE06": [0, -1], "screened hybrid": [1, 0, -1]}, "charge_transition_levels": [{"transition": "(+1/0)", "from_the_vacuum_eV": {"HSE06": -6.16, "screened hybrid": -6.17, "r²SCAN+rVV10": -6.12, "r²SCAN+rVV10 with spin–orbit coupling": -6.11, "r²SCAN+rVV10 in the large cell": -6.11}, "above_the_valence_band_eV": {"HSE06": -0.09, "screened hybrid": 0.16, "r²SCAN+rVV10": -0.24, "r²SCAN+rVV10 with spin–orbit coupling": -0.29, "r²SCAN+rVV10 in the large cell": -0.23}, "below_the_conduction_band_eV": {"HSE06": 2.19, "screened hybrid": 2.43, "r²SCAN+rVV10": 1.91, "r²SCAN+rVV10 with spin–orbit coupling": 1.89, "r²SCAN+rVV10 in the large cell": 1.9}}, {"transition": "(0/-1)", "from_the_vacuum_eV": {"HSE06": -4.41, "screened hybrid": -4.35, "r²SCAN+rVV10": -4.35, "rev-vdW-DF2": -4.16, "r²SCAN+rVV10 with spin–orbit coupling": -4.35, "r²SCAN+rVV10 in the large cell": -4.34}, "above_the_valence_band_eV": {"HSE06": 1.66, "screened hybrid": 1.98, "r²SCAN+rVV10": 1.53, "rev-vdW-DF2": 1.7, "r²SCAN+rVV10 with spin–orbit coupling": 1.47, "r²SCAN+rVV10 in the large cell": 1.54}, "below_the_conduction_band_eV": {"HSE06": 0.45, "screened hybrid": 0.61, "r²SCAN+rVV10": 0.14, "rev-vdW-DF2": -0.09, "r²SCAN+rVV10 with spin–orbit coupling": 0.13, "r²SCAN+rVV10 in the large cell": 0.13}}], "agreement_of_the_methods": "HSE06, r²SCAN+rVV10 and rev-vdW-DF2 agree on the sign of the formation energy from the elements, and span 0.91 eV, or 55% of the largest. HSE06, screened hybrid, r²SCAN+rVV10 and rev-vdW-DF2 agree on its charge at mid-gap. From the vacuum, the 3 functionals' (+1/0) levels span 0.05 eV, or 2% of HSE06's gap. From the vacuum, the 4 functionals' (0/-1) levels span 0.25 eV, or 12% of HSE06's gap.", "states": [{"charge": 1, "method": "HSE06", "net_spin_μB": 1, "structure": "One Cr lies on a site of Mo, with 3 S at 2.33 and 2.36 (×2) Å, 3 Se at 2.46 and 2.49 (×2) Å and 6 Mo at 3.20 (×2), 3.25 (×2) and 3.28 (×2) Å.", "largest_moments_μB": ["Cr 2.31", "Mo -0.28", "Mo -0.28", "Mo -0.22", "Mo -0.22", "Se -0.13", "Se -0.11"], "Bader_charges_e": ["Cr +1.16"], "one_electron_levels_in_the_gap_eV": {"HSE06": ["1.22: up, empty, 52% on Mo, 18% on Se, 16% on S, 15% on Cr", "1.52: up, empty, 50% on Mo, 19% on Se, 16% on Cr, 15% on S", "1.58: up, empty, 53% on Mo, 19% on Se, 15% on S, 13% on Cr", "0.52: down, empty, 58% on Mo, 20% on S, 13% on Se, 8% on Cr"], "r²SCAN+rVV10 with spin–orbit coupling": ["0.05: empty", "0.99: empty", "1.23 (×2): empty"]}, "charge_correction_eV": 0.72, "nearest_atoms": ["Cr 0.00 0.00 0.14", "S 1.57 -0.91 1.60", "S -0.02 1.86 1.59", "S -1.62 -0.92 1.59", "Se -0.02 1.86 -1.52", "Se 1.55 -0.89 -1.55", "Se -1.62 -0.91 -1.52", "Mo 1.58 -2.79 0.11", "Mo 3.20 0.02 0.11", "Mo 1.61 2.82 0.12", "Mo -1.64 -2.80 0.12", "Mo -1.62 2.85 0.13", "Mo -3.28 -0.03 0.13"], "next_states_found": [{"higher_by_eV": {"HSE06": 0.55}, "net_spin_μB": 3, "structure": "One Cr lies 0.05 Å along the normal and 0.14 Å sideways from a site of Mo, with 3 S at 2.32, 2.35 and 2.38 Å, 3 Se at 2.45, 2.50 and 2.53 Å and 6 Mo at 3.13, 3.17, 3.20, 3.28, 3.40 and 3.44 Å."}]}, {"charge": 0, "method": "HSE06", "net_spin_μB": 0, "structure": "One Cr lies on a site of Mo, with 3 S at 2.34 Å, 3 Se at 2.46 Å and 6 Mo at 3.23 Å.", "largest_moments_μB": ["Cr 2.17", "Mo -0.25", "Mo -0.25", "Mo -0.25", "Mo -0.25", "Mo -0.25", "Mo -0.25"], "Bader_charges_e": ["Cr +1.15"], "one_electron_levels_in_the_gap_eV": {"HSE06": ["1.64: up, empty, 62% on Mo, 15% on S, 14% on Se, 10% on Cr", "1.77 (×2): up, empty, 46% on Mo, 21% on Se, 18% on Cr, 15% on S", "0.03: down, filled, 56% on Mo, 26% on S, 12% on Se, 7% on Cr"], "r²SCAN+rVV10 with spin–orbit coupling": ["0.01: filled", "1.18: empty", "1.40 (×2): empty"]}, "nearest_atoms": ["Cr 0.00 0.00 0.11", "S -1.58 -0.91 1.57", "S 0.00 1.83 1.58", "S 1.58 -0.91 1.58", "Se -1.58 -0.91 -1.55", "Se 0.00 1.82 -1.55", "Se 1.58 -0.91 -1.55", "Mo 1.61 2.80 0.10", "Mo -3.23 0.00 0.10", "Mo -1.62 -2.80 0.10", "Mo -1.62 2.80 0.10", "Mo 1.62 -2.80 0.10", "Mo 3.23 0.00 0.10"], "next_states_found": [{"higher_by_eV": {"HSE06": 0.55}, "net_spin_μB": 2, "structure": "One Cr lies 0.16 Å sideways from a site of Mo, with 3 S at 2.30 and 2.37 (×2) Å, 3 Se at 2.42 and 2.50 (×2) Å and 6 Mo at 3.11 (×2), 3.23 (×2) and 3.43 (×2) Å."}]}, {"charge": -1, "method": "HSE06", "net_spin_μB": 1, "structure": "One Cr lies 0.13 Å sideways from a site of Mo, with 3 S at 2.31 and 2.35 (×2) Å, 3 Se at 2.44 and 2.48 (×2) Å and 6 Mo at 3.14 (×2), 3.21 (×2) and 3.39 (×2) Å.", "largest_moments_μB": ["Cr 2.22", "Mo -0.24", "Mo -0.24", "Mo -0.19", "Mo -0.19", "Se -0.09", "Se -0.09"], "Bader_charges_e": ["Cr +1.18"], "one_electron_levels_in_the_gap_eV": {"HSE06": ["0.93: up, filled, 55% on Mo, 18% on Se, 16% on S, 11% on Cr", "1.84: up, empty, 55% on Mo, 16% on Se, 14% on Cr, 14% on S", "2.09: up, empty, 43% on Mo, 24% on Se, 19% on Cr, 14% on S", "0.13: down, filled, 61% on Mo, 19% on S, 14% on Se, 7% on Cr", "0.17: down, filled, 64% on Mo, 16% on Se, 13% on S, 6% on Cr", "0.47: down, filled, 61% on Mo, 19% on S, 14% on Se, 6% on Cr"], "r²SCAN+rVV10 with spin–orbit coupling": ["0.02: filled", "0.12: filled", "0.39: filled", "1.02: filled", "1.44: empty"]}, "charge_correction_eV": 0.74, "nearest_atoms": ["Cr 0.00 0.00 0.11", "S 0.14 1.85 1.55", "S 1.67 -0.80 1.55", "S -1.53 -0.88 1.60", "Se 0.14 1.85 -1.54", "Se 1.67 -0.80 -1.54", "Se -1.52 -0.88 -1.58", "Mo -3.14 0.04 0.09", "Mo -1.53 -2.74 0.09", "Mo -1.48 2.85 0.10", "Mo 1.73 -2.71 0.10", "Mo 3.39 0.12 0.09", "Mo 1.79 2.87 0.09"], "next_states_found": [{"higher_by_eV": {"HSE06": 0.65}, "net_spin_μB": 3, "structure": "One Cr lies 0.15 Å sideways from a site of Mo, with 3 S at 2.31, 2.35 and 2.38 Å, 3 Se at 2.45, 2.49 and 2.53 Å and 6 Mo at 3.09, 3.15, 3.24, 3.37 (×2) and 3.43 Å."}]}], "run_times": ["r²SCAN+rVV10 single point in our DFT code (48 atoms): 18 s on 4 vCPUs (AMD EPYC).", "r²SCAN+rVV10 rough relaxations of the search, up to eight in turn, in our DFT code, 19 runs (48 atoms): 28 to 1,236 s each on 4 vCPUs (AMD EPYC 9755).", "relaxations with a learned potential, and not DFT (48 atoms): 3 s on one shared H100.", "relaxations with the learned potential PET-MAD, and not DFT (48 atoms): 68 s on 16 vCPUs (Intel Xeon).", "r²SCAN+rVV10 single point in our DFT code, 6 runs (108 atoms): 32 to 177 s each on 16 vCPUs (AMD EPYC, AMD EPYC 9755).", "r²SCAN+rVV10 relaxation in our DFT code, 11 runs (108 atoms): 178 to 236 s each on 16 vCPUs (AMD EPYC 9755, Intel Xeon 6975P-C).", "HSE06 single point in our DFT code (108 atoms): 18 s on one H200.", "HSE06 relaxation in our DFT code, 12 runs (108 atoms): 13 to 44 s each on one H100.", "HSE06 search for a lower electronic state in our DFT code, 4 runs (108 atoms): 46 to 57 s each on one H100.", "r²SCAN+rVV10 search for a lower electronic state in our DFT code, 4 runs (108 atoms): 422 to 461 s each on 16 vCPUs (AMD EPYC 9755).", "screened hybrid single point in our DFT code (108 atoms): 24 s on one H200.", "screened hybrid single point with a search for a lower electronic state in our DFT code, 4 runs (108 atoms): 82 to 102 s each on one H100.", "rev-vdW-DF2 single point in our DFT code (108 atoms): 30 s on 16 vCPUs (AMD EPYC).", "rev-vdW-DF2 relaxation with a search for a lower electronic state in our DFT code, 4 runs (108 atoms): 217 to 313 s each on 16 vCPUs (AMD EPYC 9755, Intel Xeon 6975P-C).", "r²SCAN+rVV10 spin–orbit single point in our DFT code (108 atoms): 14 s on one H200.", "r²SCAN+rVV10 spin–orbit single point with a search for a lower electronic state in our DFT code, 4 runs (108 atoms): 33 to 48 s each on one H100.", "r²SCAN+rVV10 single point in our DFT code (243 atoms): 13 s on one H200.", "r²SCAN+rVV10 relaxation in our DFT code, 4 runs (243 atoms): 25 to 32 s each on one H100."]}